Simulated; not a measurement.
{"conductor": "CoSi (B20)", "space_group": "P2_13 (198)", "shape": "a free-standing (100) film with both faces ending in Co and Si that, as cut, lies 0.87 Å above the next layer, of Co and Si", "atoms_in_the_bare_cut's_repeat": "Co12Si12", "nominal_thickness_nm_at_r²SCAN's_lattice": 1.31, "series": ["The (100) films of CoSi (B20) with both faces ending in Co and Si that, as cut, lies 0.87 Å above the next layer, of Co and Si", "Conductors' bare films of about 1.15 nm in thickness"], "about": "The ballistic conductance counts the channels that are open along the current, with the atoms at rest. It's the most that this perfect periodic structure could pass, with ideal contacts, and isn't a resistivity: a real line conducts far less once it's longer than a mean free path, and roughness can scatter its surface's states most.", "method": "Plane-wave PAW DFT in VASP, in r²SCAN, PBEsol, RPBE and PBEsol+SOC, at 450 eV, with the datasets Si and Co, about 15 Å of vacuum and no dipole correction. The structure is r²SCAN's, and in PBEsol and RPBE it's scaled evenly to that method's own bulk volume, without being relaxed again. PBEsol+SOC adds spin–orbit coupling to PBEsol's converged potential, without further self-consistency. The self-consistent run, which gives the work function, has a Gaussian smearing of 0.06 eV, and k-points that span 60 Å or more. In its fixed potential we took the bands and their slopes at 392 k-points in r²SCAN. Our own script then continued each level linearly across its cell of that mesh, found the chemical potential at 300 K, and averaged the number of open channels over the electrons' energies. The bulk's values are calculated likewise, along the same direction. The nominal thickness is that of a layer that holds the conductor's atoms at the bulk's mean volume for an atom. The excess energy is at 0 K, over as much of the bulk crystal as its atoms make. 1 fΩ m² is 10⁻¹⁵ Ω m², and one quantum is 77.5 µS.", "structure_found_by": "It's a flat cut through the crystal. It keeps r²SCAN's bulk lattice along its plane, in the shortest repeat. PBEsol relaxed all its atoms, both as cut and from a shaken start with no symmetry. The shaken one ended no lower, to within 8 meV, so r²SCAN then relaxed the other. Longer repeats and other packings weren't searched, so it needn't be the lowest form, and a real film might reconstruct or break up. r²SCAN's relaxation has 0.1 eV of smearing, and k-points that span 40 Å or more. With those it also tried a start with parallel moments and one with mixed signs. The cell is 0.136 eV lower with moments, so it was relaxed again with them, and the other methods start from those. Each method's final run also started from larger moments, whose state is taken, with no further relaxation, if it's over 3 meV lower. Another magnetic order may be lower still.", "tests": "Our sums gave free electrons' exact conductance within 1% in one, two and three dimensions, but they can miscount at a node or a small gap, usually upwards, unless the mesh there is very fine. Several metals' bulk conductances are within about 1% of those that a second code, our DFT code, gave by another method, and CoSi's and CuAl2's within 3%. A finer mesh moved most tested bulks' by at most about 1%. In seven films, of Cu, Ru, Mo, NiAl, MoP, CoSi and NbAs, a cutoff of 600 eV, 5 Å more vacuum, denser k-points or a finer mesh for the bands moved r²SCAN's conductance by at most 1.1%, its excess energy by 0.4% and its work function by 0.03 eV (0.7%). ", "lab_check": "The conductance hasn't been checked against measurements. The work functions missed our check, on 24 clean faces of ten elements, in films of 1.5 nm or more, against Derry, Kern and Worth's recommended values (as arXiv:1902.07811 quotes them). On average r²SCAN's were 0.28 eV (5.9%) off, PBEsol's 0.20 eV (4.2%) and RPBE's 0.41 eV (8.7%), mostly too low, where our mark was 5%. Their changes between faces were 38 to 43% off, against a mark of 35%, though about 89% had the right sign.", "doubts": ["Some of these results are doubtful; see the notes after them."], "results": {"r²SCAN": {"ballistic_conductance_along": {"[010]": {"in_quanta_of_2e2_over_h_per_nm_of_width": 3.86, "per_area_of_the_cross_section_per_fOhm_m2": 0.228, "the_bulk's_per_fOhm_m2": 0.0657, "over_the_bulk's": 3.47, "quanta_with_the_chemical_potential_shifted_by_eV": {"-0.2": 4.12, "-0.1": 3.42, "+0.1": 4.11, "+0.2": 3.62}, "percent_in_the_up_spin": 50, "conductivity_over_the_bulk's_if_all_states_had_one_lifetime": 3.93}, "[001]": {"in_quanta_of_2e2_over_h_per_nm_of_width": 2.74, "per_area_of_the_cross_section_per_fOhm_m2": 0.161, "the_bulk's_per_fOhm_m2": 0.0657, "over_the_bulk's": 2.46, "quanta_with_the_chemical_potential_shifted_by_eV": {"-0.2": 3.5, "-0.1": 3.03, "+0.1": 2.45, "+0.2": 2.65}, "percent_in_the_up_spin": 50, "conductivity_over_the_bulk's_if_all_states_had_one_lifetime": 2.14}}, "density_of_states_at_the_chemical_potential_per_eV_and_atom_of_the_conductor": 0.342, "the_bulk's_density_of_states": 0.141, "work_function_eV": 4.52, "excess_energy_eV_per_atom": 0.204, "excess_energy_per_nominal_surface_J_m2": 2.04, "moments_in_the_atoms'_spheres_muB": {"least": -0.86, "most": 0.86, "sum": 0.0}}, "PBEsol": {"lengths_scaled_by": 1.0007, "ballistic_conductance_along": {"[010]": {"in_quanta_of_2e2_over_h_per_nm_of_width": 4.85, "per_area_of_the_cross_section_per_fOhm_m2": 0.286, "the_bulk's_per_fOhm_m2": 0.0757, "over_the_bulk's": 3.78, "quanta_with_the_chemical_potential_shifted_by_eV": {"-0.2": 4.85, "-0.1": 4.35, "+0.1": 4.96, "+0.2": 4.26}, "conductivity_over_the_bulk's_if_all_states_had_one_lifetime": 3.18}, "[001]": {"in_quanta_of_2e2_over_h_per_nm_of_width": 4.1, "per_area_of_the_cross_section_per_fOhm_m2": 0.241, "the_bulk's_per_fOhm_m2": 0.0757, "over_the_bulk's": 3.19, "quanta_with_the_chemical_potential_shifted_by_eV": {"-0.2": 4.24, "-0.1": 3.46, "+0.1": 4.65, "+0.2": 3.53}, "conductivity_over_the_bulk's_if_all_states_had_one_lifetime": 2.8}}, "density_of_states_at_the_chemical_potential_per_eV_and_atom_of_the_conductor": 0.529, "the_bulk's_density_of_states": 0.159, "work_function_eV": 4.61, "excess_energy_eV_per_atom": 0.229, "excess_energy_per_nominal_surface_J_m2": 2.29, "moments_in_the_atoms'_spheres_muB": "none"}, "RPBE": {"lengths_scaled_by": 1.0161, "ballistic_conductance_along": {"[010]": {"in_quanta_of_2e2_over_h_per_nm_of_width": 4.32, "per_area_of_the_cross_section_per_fOhm_m2": 0.25, "the_bulk's_per_fOhm_m2": 0.0754, "over_the_bulk's": 3.32, "quanta_with_the_chemical_potential_shifted_by_eV": {"-0.2": 4.56, "-0.1": 4.44, "+0.1": 4.58, "+0.2": 4.13}, "percent_in_the_up_spin": 49, "conductivity_over_the_bulk's_if_all_states_had_one_lifetime": 2.78}, "[001]": {"in_quanta_of_2e2_over_h_per_nm_of_width": 3.81, "per_area_of_the_cross_section_per_fOhm_m2": 0.221, "the_bulk's_per_fOhm_m2": 0.0754, "over_the_bulk's": 2.93, "quanta_with_the_chemical_potential_shifted_by_eV": {"-0.2": 3.78, "-0.1": 3.82, "+0.1": 4.11, "+0.2": 3.66}, "percent_in_the_up_spin": 50, "conductivity_over_the_bulk's_if_all_states_had_one_lifetime": 2.52}}, "density_of_states_at_the_chemical_potential_per_eV_and_atom_of_the_conductor": 0.527, "the_bulk's_density_of_states": 0.172, "work_function_eV": 4.43, "excess_energy_eV_per_atom": 0.181, "excess_energy_per_nominal_surface_J_m2": 1.76, "moments_in_the_atoms'_spheres_muB": {"least": -0.18, "most": 0.18, "sum": 0.0}}, "PBEsol+SOC": {"lengths_scaled_by": 1.0007, "ballistic_conductance_along": {"[010]": {"in_quanta_of_2e2_over_h_per_nm_of_width": 4.76, "per_area_of_the_cross_section_per_fOhm_m2": 0.28, "the_bulk's_per_fOhm_m2": 0.0743, "over_the_bulk's": 3.77, "quanta_with_the_chemical_potential_shifted_by_eV": {"-0.2": 4.67, "-0.1": 4.26, "+0.1": 4.84, "+0.2": 4.24}, "conductivity_over_the_bulk's_if_all_states_had_one_lifetime": 3.16}, "[001]": {"in_quanta_of_2e2_over_h_per_nm_of_width": 4.03, "per_area_of_the_cross_section_per_fOhm_m2": 0.237, "the_bulk's_per_fOhm_m2": 0.0743, "over_the_bulk's": 3.19, "quanta_with_the_chemical_potential_shifted_by_eV": {"-0.2": 4.16, "-0.1": 3.37, "+0.1": 4.65, "+0.2": 3.54}, "conductivity_over_the_bulk's_if_all_states_had_one_lifetime": 2.79}}, "density_of_states_at_the_chemical_potential_per_eV_and_atom_of_the_conductor": 0.53, "the_bulk's_density_of_states": 0.158}}, "agreement_on_the_conductance_per_area": {"[010]": {"range_across_methods_as_percent_of_their_mean": 22, "it_is": "above the bulk's in every method"}, "[001]": {"range_across_methods_as_percent_of_their_mean": 37, "it_is": "above the bulk's in every method"}}, "inside_the_film": {"about": "In r²SCAN. The shares of the conductance along [010] weigh each state by its projections on the atoms' spheres, which favour d orbitals.", "layers": 24, "spacings_of_the_top_layers_in_the_bulk_and_here_A": [[0.047, -0.023], [0.821, 0.61], [0.047, 0.262]], "percent_of_the_conductance_by_layer_from_the_top": [["Co", 6.7], ["Si", 1.1], ["Si", 1.3], ["Co", 10.9], ["Co", 7.5], ["Si", 0.4], ["Si", 0.6], ["Co", 8.7], ["Co", 7.2], ["Si", 0.4], ["Si", 0.4], ["Co", 4.6], ["Co", 4.6], ["Si", 0.4], ["Si", 0.4], ["Co", 7.3], ["Co", 8.9], ["Si", 0.6], ["Si", 0.4], ["Co", 7.6], ["Co", 11.0], ["Si", 1.3], ["Si", 1.2], ["Co", 6.7]]}, "structure_in_r²SCAN": {"repeat_A": [[4.3833, 0.0, 0.0], [0.0, 4.3833, 0.0]], "currents'_directions": {"[010]": [1.0, 0.0, 0.0], "[001]": [0.0, 1.0, 0.0]}, "atoms_A": [["Co", 5.914, 3.806, 7.611], ["Si", 5.083, 5.989, 7.587], ["Si", 3.719, 3.735, 8.197], ["Co", 7.239, 5.971, 8.459], ["Co", 5.004, 5.035, 9.726], ["Si", 5.888, 2.887, 9.743], ["Si", 7.253, 5.061, 10.555], ["Co", 3.762, 2.821, 10.617], ["Co", 5.929, 3.744, 11.893], ["Si", 5.063, 5.889, 11.956], ["Si", 3.691, 3.699, 12.761], ["Co", 7.205, 5.938, 12.807], ["Co", 5.013, 5.02, 14.093], ["Si", 5.882, 2.876, 14.138], ["Si", 7.254, 5.07, 14.944], ["Co", 3.737, 2.831, 15.007], ["Co", 5.954, 3.754, 16.282], ["Si", 5.062, 5.898, 16.345], ["Si", 3.696, 3.688, 17.157], ["Co", 7.196, 5.924, 17.174], ["Co", 5.047, 4.988, 18.441], ["Si", 5.91, 2.84, 18.703], ["Si", 7.275, 4.969, 19.312], ["Co", 3.723, 2.769, 19.289]], "their_moments_muB": [0.86, -0.03, -0.01, 0.17, 0.39, -0.01, -0.01, 0.21, -0.02, 0.0, 0.0, -0.14, 0.14, 0.0, 0.0, 0.02, -0.21, 0.01, 0.01, -0.39, -0.17, 0.01, 0.03, -0.86]}, "notes_on_the_results": {"doubts": ["It has moments in r²SCAN, unlike the bulk in these runs. r²SCAN tends to overestimate a metal's moments, so they may be too large or spurious.", "The methods differ by over half on the largest moment, which is part of their spread."]}, "run_times": ["r²SCAN relaxation of a bulk crystal, in VASP, 2 runs (8 atoms): 38 to 70 s each on 16 vCPUs (AMD EPYC).", "r²SCAN bands of a bulk crystal, in VASP (8 atoms): 986 s on 32 vCPUs (Intel Xeon).", "PBEsol relaxation of a bulk crystal, in VASP, 2 runs (8 atoms): 15 to 37 s each on 16 vCPUs (AMD EPYC).", "PBEsol bands of a bulk crystal, in VASP (8 atoms): 560 s on 32 vCPUs (AMD EPYC).", "RPBE relaxation of a bulk crystal, in VASP, 2 runs (8 atoms): 25 to 71 s each on 16 vCPUs (AMD EPYC).", "RPBE bands of a bulk crystal, in VASP (8 atoms): 476 s on 32 vCPUs (Intel Xeon).", "PBEsol bands with spin–orbit coupling of a bulk crystal, in VASP (8 atoms): 2,521 s on 32 vCPUs (AMD EPYC).", "PBEsol relaxation of a film, in VASP, 2 runs (24 atoms): 284 to 714 s each on 32 vCPUs (AMD EPYC).", "r²SCAN relaxation of a film, in VASP, 2 runs (24 atoms): 1,436 to 2,202 s each on 32 vCPUs (AMD EPYC, Intel Xeon).", "r²SCAN single point of a film, in VASP, 3 runs (24 atoms): 1,107 to 2,746 s each on 32 vCPUs (AMD EPYC, Intel Xeon).", "r²SCAN relaxation of a film, in VASP, which ended unfinished (24 atoms): 4,527 s on 32 vCPUs (Intel Xeon).", "r²SCAN bands of a film, in VASP (24 atoms): 6,348 s on 32 vCPUs (Intel Xeon).", "r²SCAN single point of a bulk crystal, in VASP (8 atoms): 175 s on 16 vCPUs (AMD EPYC).", "PBEsol bands of a film, in VASP (24 atoms): 4,293 s on 32 vCPUs (AMD EPYC).", "PBEsol single point of a film, in VASP (24 atoms): 1,063 s on 32 vCPUs (AMD EPYC).", "PBEsol single point of a bulk crystal, in VASP (8 atoms): 135 s on 16 vCPUs (Intel Xeon).", "RPBE bands of a film, in VASP (24 atoms): 5,000 s on 32 vCPUs (AMD EPYC).", "RPBE single point of a film, in VASP (24 atoms): 1,804 s on 32 vCPUs (AMD EPYC).", "RPBE single point of a bulk crystal, in VASP (8 atoms): 84 s on 16 vCPUs (AMD EPYC).", "PBEsol bands with spin–orbit coupling of a film, in VASP (24 atoms): 4,511 s on 32 vCPUs (AMD EPYC)."]}